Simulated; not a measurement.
{"formula": "Ba2AgCuS2F2", "space_group": "P-4m2", "property": "electric field gradients and quadrupole couplings", "method": {"name": "r²SCAN", "program": "dft", "known_error": "In our tests on 74 crystals, 83 quadrupole couplings of various elements lay typically 10% from the measured ones, and within 25% four times in five, though small ones can be far off."}, "notes": ["The gradients are for atoms at rest. Vzz is the tensor's principal value of largest size. A coupling is the size of eQVzz/h, for the isotope's tabulated quadrupole moment Q (Stone, IAEA, INDC(NDS)-0833, 2021). A site's number counts its element's sites in the structure's order.", "The remaining notes are on the crystal's structure and ground state.", "r²SCAN puts Cu's and Ag's filled d levels too high, so such a compound's gap is typically 0.6 to 1.1 eV too narrow, and can close."], "structure": {"cell": {"a": 4.184, "c": 9.2}, "sites": [["Ag", "1a", 0, 0, 0], ["Ba", "2g", 0, 0.5, 0.3279], ["Cu", "1b", 0.5, 0.5, 0], ["S", "2g", 0, 0.5, 0.8383], ["F", "1c", 0.5, 0.5, 0.5], ["F", "1d", 0, 0, 0.5]], "relaxed_in": "r²SCAN", "starting_structure": "a calculated one from the Open Quantum Materials Database"}, "values": {"sites": {"Ag": {"Vzz_1e21_V_per_m2": 1.24, "asymmetry": 0.0}, "Ba": {"Vzz_1e21_V_per_m2": -0.35, "asymmetry": 0.52, "isotope": "137Ba", "quadrupole_coupling_size_MHz": 2.0, "highest_NQR_line_MHz": 1.04}, "Cu": {"Vzz_1e21_V_per_m2": 0.63, "asymmetry": 0.0, "Vzz_axis": "along c", "isotope": "63Cu", "quadrupole_coupling_size_MHz": 3.35, "highest_NQR_line_MHz": 1.68}, "S": {"Vzz_1e21_V_per_m2": -0.97, "asymmetry": 0.66, "isotope": "33S", "quadrupole_coupling_size_MHz": 1.63, "highest_NQR_line_MHz": 0.872}, "F1": {"Vzz_1e21_V_per_m2": 1.05, "asymmetry": 0.0}, "F2": {"Vzz_1e21_V_per_m2": 1.05, "asymmetry": 0.0}}}, "ground_state": {"method": "r²SCAN", "program": "dft", "energy_above_hull_meV_per_atom": 32, "magnetic_order": "none"}, "notes_on_the_results": {"notes": ["By Löwdin's projections, Cu's d orbitals hold 9.87 electrons, and dxy + dx²−y² − (dxz + dyz)/2 − dz² is +0.01, with z along the axis of Vzz. These counts move charge from anions to cations, so they compare only between sites with like neighbours, and to about 0.03 electron. A positive imbalance makes Vzz more positive, but uneven p orbitals, which aren't counted, often outweigh it."]}, "run_times": {"this_property": ["r²SCAN single point with electric field gradients (8 atoms, 256 k-points): 15 s on 4 vCPUs (AMD EPYC).", "r²SCAN single point (8 atoms, 256 k-points): 17 s on 4 vCPUs (AMD EPYC).", "Together these used 2.1 vCPU-minutes."]}}